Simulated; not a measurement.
{"formula": "SrPt2As2", "space_group": "P4/nmm", "property": "optical response and colour of a metal", "method": {"name": "r²SCAN", "program": "dft", "known_error": "In our tests on 21 metals, its reflectance near 633 nm missed the measured one by 4 percentage points in the median, but by 19 to 28 in copper, TiN and AuAl₂, and in an earlier test by 38 in VN."}, "notes": ["The spectrum is that of independent particles, without local fields or spin–orbit coupling. The free electrons' damping isn't calculated, but taken as 0.1 eV. The transitions between bands are smeared by 0.1 eV, and their lifetimes, which would smooth peaks and dips, are left out.", "A reflectance is a flat surface's at normal incidence, and the colour is that of its mirror reflection in daylight. They and ε are means over polarisations. The film is free-standing and has that mean ε, and the sunlight is AM1.5G. The sphere is far smaller than the wavelength, and a value for a range is a mean over photon energy.", "The lowest plasmon is taken as the first energy at which ε₁ rises through zero with an ε₂ under 2, or under 5 if that zero is sharp. The strongest peak of energy loss can lie far higher. Over 8 eV ε₁ often grazes zero, so the plasmon can be many eV wide, and another zero could have counted. Its energy hasn't been tested against measurement.", "The remaining notes are on the crystal's structure and ground state.", "A real form can lie above another if it is made at high pressure or temperature. DFT can also misrank two forms, as r²SCAN puts rutile above anatase, and hcp Co above bcc."], "caution": "The crystal's structure or ground state is in some doubt; see the notes after the results.", "values": {"unscreened_plasma_energy_of_free_electrons_eV": 4.18, "least_unscreened_plasma_energy_over_polarisations_eV": 2.33, "polarisation_of_plasmon_and_onset": "across c", "lowest_plasmon_eV": 14.99, "interband_onset_eV": null, "reflectance_percent": {"450 nm": 35, "550 nm": 46, "633 nm": 54, "650 nm": 58}, "permittivity_at_633_nm": {"ε1": -4.9, "ε2": 10}, "interband_ε2": {"0.5 eV": 53, "0.75 eV": 32, "1 eV": 26, "1.25 eV": 23, "1.5 eV": 20, "2 eV": 9.9, "3 eV": 8.2, "5 eV": 7.1}, "plasmonic_quality_−ε1/ε2_at_633_nm": 0.48, "colour_CIELAB": {"L*": 74, "a*": 2, "b*": 12, "C*": 12}, "sunlight_absorbed_by_an_opaque_piece_percent": 43, "daylight_through_a_10_nm_film_percent": 42, "width_of_hyperbolic_range_eV": 0.0, "absorption_of_a_small_sphere_in_water_um2_per_um3": {"400 to 700 nm": 24, "700 to 1350 nm": 6.4}, "mean_interband_ε2_from_800_to_2500_nm": 28}, "structure": {"origin_choice": 2, "cell": {"a": 4.509, "c": 9.853}, "sites": [["Sr", "2c", 0.25, 0.25, 0.2517], ["Pt", "2a", 0.75, 0.25, 0], ["Pt", "2c", 0.25, 0.25, 0.6174], ["As", "2b", 0.75, 0.25, 0.5], ["As", "2c", 0.25, 0.25, 0.8723]], "relaxed_in": "r²SCAN", "starting_structure": "a calculated one from the Materials Project"}, "ground_state": {"method": "r²SCAN", "program": "dft", "energy_above_hull_meV_per_atom": 81, "magnetic_order": "none"}, "notes_on_the_results": {"notes": ["The DFT code found the electrons' ground state again for the spectrum, with its own PAW datasets, at the structure that an earlier build had relaxed. The spectrum's ε₁ includes, at each photon energy, the part from the empty bands above those that are summed, and from the atoms' cores where their datasets allow that.", "The free electrons' plasma energy is 4.18 eV (4.8 across c and 2.3 along c). The plasmon is given for light polarised across c, where the crystal conducts best. That polarisation's ε₁ first rises through zero at 2.15 eV, but with an ε₂ of 9.5 that is too damped to count as a plasmon. The lowest zero that is sharp, or has little loss, is the plasmon at 14.99 eV.", "Up to 8 eV, the mean ε₂ of the transitions between bands has a local peak of 8.3 at 6.4 eV. For light polarised across c, the ε₂ of the transitions between bands is already over 1 at 0.3 eV, the lowest energy that is looked at, so no onset is given. A clear window, in which it stays under 1 just above the plasmon, is looked for only where the plasmon lies under 5 eV.", "At 633 nm, by axis, ε is −3.4 + 9.5i across c and −8.1 + 12i along c. Depending on the polarisation, it reflects 50% across c and 62% along c, a contrast of 12 points.", "The absorption of a small sphere of it in water has no strong, clear peak between 0.5 and 5 eV. The sphere's plasmon needs ε₁ near −3.5 and a small ε₂.", "From 6.80 eV to 8 eV, the highest that is looked at, ε₁ is negative for one polarisation and positive for another, and that is the widest of several such stretches. But to count as hyperbolic it has to be larger in size than ε₂ in both, and no such range is 0.05 eV wide. Within that stretch it comes nearest at 7.96 eV, where ε is −1.7 + 6.0i across c and 1.2 + 6.5i along c.", "The remaining notes are on the crystal's structure and ground state.", "Another structure of this formula, one from the Materials Project in space group P2_1/c, lies 15 meV per atom below the crystal."]}, "run_times": {"this_property": ["r²SCAN single point with independent-particle optics (10 atoms, 294 k-points, 90 empty bands, k·p interpolation between 147 of the k-points): 49 s on 16 vCPUs (Intel Xeon)."]}}